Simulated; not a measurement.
{"formula": "La2Pd5Zn12", "space_group": "R-3m", "property": "orbital make-up of the electronic states", "method": {"name": "r²SCAN, with Löwdin's projections of the states", "program": "our DFT code", "known_error": "In our tests on 61 crystals, our DFT code and VASP agreed within 0.05 eV on a centre and 1 point on a share nine times in ten, but another choice of orbitals often changes a share by 10 to 60% of itself, and typically moves a centre by 0.1 eV, or by 0.3 for an early metal's d and 0.7 for a metal's p."}, "notes": ["Our DFT code projects the states on free atoms' orbitals, made orthogonal by Löwdin's method, and our own script averages over energy, so counts and shares are approximate.", "A shell's centre is the mean energy of the middle 80% of its filled states, over all its element's atoms, and its marks are the means around their 10% and 90% points. Its count includes its share of the bonds, so a formally empty shell has one too.", "In our tests against measurement (in arXiv:1505.05245 and arXiv:2007.11150), r²SCAN put the d states of Zn and Cd 1.6 to 3.2 eV too high.", "Energies are from the Fermi level, and states are counted down to −12 eV, or −17 for La 5d and Zn 3d. A shell may have gaps between its marks, so its centre is a mean and needn't be a level. Weight in a distant band can pull a mark far out, and the centre too.", "Densities of states are of both spins, and are converged to about 5%, except beside narrow peaks and in dips. Those at the Fermi level are averaged over about 0.1 eV, so beside a steep edge they take in its tail.", "The d shell of La is wide enough to take in part of the neighbours' states, so its weight in the filled states and at the Fermi level can be too high.", "The f shell of La is empty in the free atom, so its count is mixed in from other states, and its weight in the filled states and at the Fermi level depends much on the projection."], "caution": "Some of these results are doubtful; see the notes after them.", "structure": {"cell": {"a": 9.19, "c": 13.017}, "sites": [["La", "6c", 0, 0, 0.3342], ["Pd", "6c", 0, 0, 0.1057], ["Pd", "9d", 0.5, 0, 0.5], ["Zn", "18f", 0.2829, 0, 0], ["Zn", "18h", 0.1655, 0.8345, 0.1782]], "relaxed_in": "r²SCAN", "starting_structure": "a calculated one from the Alexandria database"}, "values": {"filled_shells": {"La 5d": {"electrons_per_atom": 2.8, "centre_eV": -2.23, "lower_mark_eV": -6.3, "upper_mark_eV": -0.3}, "La 4f": {"electrons_per_atom": 0.2, "centre_eV": -1.79, "lower_mark_eV": -5.2, "upper_mark_eV": -0.2}, "Pd 4d": {"electrons_per_atom": 9.5, "centre_eV": -3.22, "lower_mark_eV": -5.1, "upper_mark_eV": -1.5}, "Zn 3d": {"electrons_per_atom": 10.0, "centre_eV": -7.46, "lower_mark_eV": -8.0, "upper_mark_eV": -6.9}}, "states_at_the_fermi_level_per_eV_per_atom": 0.49, "mean_states_per_eV_per_atom_in_ranges_from_the_fermi_level": {"−1.5 to 0 eV": 0.47, "−0.3 to 0 eV": 0.44, "0 to 0.3 eV": 0.45, "0 to 1.5 eV": 0.37}, "shares_at_the_fermi_level_percent": {"La 5d": 28, "Pd 4d": 15, "La 4f": 3, "Zn 3d": 1, "the rest": 53}, "states_at_the_fermi_level_per_eV_per_atom_of_its_element": {"La 5d": 1.3, "La 4f": 0.12, "Pd 4d": 0.28, "Zn 3d": 0.011}}, "ground_state": {"method": "r²SCAN", "program": "our DFT code", "energy_above_hull_meV_per_atom": 60, "magnetic_order": "none"}, "notes_on_the_results": {"notes": ["Within 1.5 eV of the Fermi level the density of states, per eV and atom and averaged over about 0.1 eV, is highest (0.56) at −1.25 eV. Within 1.5 eV of the Fermi level it is lowest (0.27) at +1.35 eV.", "The rest of the states lies in shells that aren't named, such as most elements' outer s, or in no orbital, as between the atoms. At the Fermi level it is so large that the named shells are a poor description. Most metals' empty p shells aren't projected on, so their neighbours' counts and shares take in part of that weight."]}, "run_times": {"this_property": ["Our DFT code, r²SCAN single point with density of states (19 atoms, 6×6×6 k-mesh, 10×10×10 k-mesh for the density of states): 95 s on 16 vCPUs (Intel Xeon)."]}}